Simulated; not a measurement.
{"formula": "Sr2Pt4Si3Sb", "space_group": "P-4m2", "property": "electric field gradients and quadrupole couplings", "method": {"name": "r²SCAN", "program": "dft", "known_error": "These runs use's own PAW data, which differ from the ground state's."}, "notes": ["The gradients are for atoms at rest. Vzz is the tensor's principal value of largest size. A coupling is the size of eQVzz/h, for the isotope's tabulated quadrupole moment Q (Stone, IAEA, INDC(NDS)-0833, 2021). A site's number counts its element's sites in the structure's order.", "Spin–orbit coupling is left out, which can move the gradients at and beside Pt and Sb. In our tests it moved some heavy elements' by next to nothing, and Bi's in Bi₂Se₃ by over half."], "values": {"sites": {"Sr": {"Vzz_1e21_V_per_m2": 2.76, "asymmetry": 0.39, "isotope": "87Sr", "quadrupole_coupling_size_MHz": 20.4, "highest_NQR_line_MHz": 3.35}, "Pt1": {"Vzz_1e21_V_per_m2": 14.3, "asymmetry": 0.0, "Vzz_axis": "along c"}, "Pt2": {"Vzz_1e21_V_per_m2": 15.1, "asymmetry": 0.0, "Vzz_axis": "along c"}, "Pt3": {"Vzz_1e21_V_per_m2": -8.8, "asymmetry": 0.39, "Vzz_axis": "along c (towards a neighbouring Si)"}, "Si1": {"Vzz_1e21_V_per_m2": -4.04, "asymmetry": 0.0}, "Si2": {"Vzz_1e21_V_per_m2": -1.49, "asymmetry": 0.03}, "Sb": {"Vzz_1e21_V_per_m2": -19.3, "asymmetry": 0.0, "isotope": "121Sb", "quadrupole_coupling_size_MHz": 253, "highest_NQR_line_MHz": 75.9}}}, "structure": {"cell": {"a": 4.418, "c": 10.017}, "sites": [["Sr", "2g", 0, 0.5, 0.2456], ["Pt", "1a", 0, 0, 0], ["Pt", "1b", 0.5, 0.5, 0], ["Pt", "2g", 0, 0.5, 0.6406], ["Si", "1c", 0.5, 0.5, 0.5], ["Si", "2g", 0, 0.5, 0.8836], ["Sb", "1d", 0, 0, 0.5]], "relaxed_in": "r²SCAN", "starting_structure": "a calculated one from the Alexandria database"}, "ground_state": {"method": "r²SCAN", "program": "dft", "energy_above_hull_meV_per_atom": 79, "magnetic_order": "none"}, "notes_on_the_results": {"notes": ["By Löwdin's projections in the DFT code, Pt1's d orbitals hold 9.02 electrons, and dxy + dx²−y² − (dxz + dyz)/2 − dz² is −0.09, with z along the axis of Vzz; Pt2's d orbitals hold 9.02 electrons, and dxy + dx²−y² − (dxz + dyz)/2 − dz² is −0.09, with z along the axis of Vzz; Pt3's d orbitals hold 9.01 electrons, and dxy + dx²−y² − (dxz + dyz)/2 − dz² is −0.02, with z along the axis of Vzz. These counts move charge from anions to cations, so they compare only between sites with like neighbours, and to about 0.03 electron. A positive imbalance makes Vzz more positive, but uneven p orbitals, which aren't counted, often outweigh it.", "The gradient at Pt1, Pt2 and Pt3 is what is left of large parts that cancel.", "At Sr, Si1, Si2 and Sb, a coarser mesh of k-points may change the gradient by up to a quarter, or by 0.04 × 10²¹ V/m² where it is small.", "We haven't compared a gradient at Pt1, Pt2 and Pt3 with measurement, so the known error doesn't cover it."]}, "run_times": {"this_property": ["r²SCAN single point with electric field gradients (10 atoms, 2,028 k-points): 4.8 min on 4 vCPUs (Intel Xeon).", "r²SCAN single point with electric field gradients on a coarser k-mesh as a check (10 atoms, 968 k-points): 90 s on 4 vCPUs (Intel Xeon).", "r²SCAN single point (10 atoms, 432 k-points): 34 s on 4 vCPUs (AMD EPYC).", "Together these used 28 vCPU-minutes."]}}